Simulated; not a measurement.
{"formula": "HgIn2Se4", "space_group": "I-4", "property": "dielectric response", "method": {"name": "r²SCAN perturbation theory for the field, and r²SCAN+rVV10 finite displacements for the vibrations, at 0 K", "program": "dft", "known_error": "In our tests against measurements, in r²SCAN, electronic permittivities of main-group and closed-shell compounds were typically 4% too high (65 crystals), and static ones under 20 were 4% off (85, mostly measured at room temperature)."}, "notes": ["In our tests on crystals that have gaps under 1.5 eV and no Pb or Bi, the electronic permittivity was up to 40% off.", "The indices and the reflectance, at normal incidence, hold well below the gap and above the vibrations, and the polarisability is by Clausius and Mossotti's relation. A single permittivity is a mean over directions, and the single index and the reflectance follow from the mean electronic permittivity. The principal indices are listed lowest first, and the birefringence is their spread.", "Tensors have x along a and y in the plane of a and b, and a Born tensor is that of the atom at its site's listed position, with a row for each direction of the field. An element's sites are numbered in the structure's order.", "The listed frequencies are harmonic, at Γ and transverse, with each degenerate set given once. Stability away from Γ wasn't calculated.", "The static permittivity is for a cell that keeps its shape, so it leaves out any part from a piezoelectric strain.", "The values leave out spin–orbit coupling.", "The remaining notes are on the crystal's structure and ground state.", "Without spin–orbit coupling, a narrow gap in r²SCAN+rVV10 of a compound of Sb, Te, Hg or Tl can be too wide as well as too narrow.", "With spin–orbit coupling a gap in r²SCAN+rVV10 is usually too narrow, so it needn't be nearer the real one than the gap without."], "caution": "Some of these results are doubtful; see the notes after them.", "structure": {"cell": {"a": 5.877, "c": 11.575}, "sites": [["Hg", "2a", 0, 0, 0], ["In", "2b", 0, 0, 0.5], ["In", "2c", 0, 0.5, 0.25], ["Se", "8g", 0.2217, 0.2674, 0.639]], "relaxed_in": "r²SCAN+rVV10", "starting_structure": "a measured one from the Crystallography Open Database"}, "values": {"static_permittivity": 12.6, "electronic_permittivity": 7.7, "ionic_permittivity": 4.94, "refractive_index": 2.78, "principal_refractive_indices": [2.751, 2.787, 2.787], "birefringence": 0.036, "reflectance_below_the_gap": 0.221, "electronic_polarisability_Å3_per_formula_unit": 33.0, "static_permittivity_tensor": [[12.9, 0, 0], [0, 12.9, 0], [0, 0, 12.1]], "electronic_permittivity_tensor": [[7.77, 0, 0], [0, 7.77, 0], [0, 0, 7.57]], "born_charges_e": [{"site": "Hg", "mean": 2.66, "tensor": [[2.75, -0.37, 0], [0.37, 2.75, 0], [0, 0, 2.49]]}, {"site": "In1", "mean": 2.88, "tensor": [[2.94, 0.62, 0], [-0.62, 2.94, 0], [0, 0, 2.74]]}, {"site": "In2", "mean": 2.85, "tensor": [[2.66, 0.06, 0], [-0.06, 2.66, 0], [0, 0, 3.21]]}, {"site": "Se", "mean": -2.1, "tensor": [[-2.19, -0.6, -0.47], [-0.44, -1.99, 0.38], [-0.49, 0.51, -2.11]]}], "infrared_active_frequencies_cm-1": [43, 47, 73, 92, 143, 156, 185, 195, 210, 220], "permittivity_that_each_adds": [1.21, 0.06, 0.02, 0.39, 0.99, 0.56, 0.36, 1.04, 0.17, 0.13], "other_optical_frequencies_cm-1": [133, 171, 189], "highest_polar_longitudinal_frequency_cm-1": 231}, "ground_state": {"method": "r²SCAN+rVV10", "program": "dft", "energy_above_hull_meV_per_atom": 0, "magnetic_order": "none"}, "notes_on_the_results": {"notes": ["The least direct gap is only 1.00 eV in r²SCAN+rVV10, whose gaps are usually too narrow, so the electronic permittivity and the figures that grow with it may be too large. In our tests r²SCAN's ε∞ was 7% above measurement in GaAs, but 29% in Cu₂O, whose band edge has d states.", "Of the 4.94 that the ions add to the mean permittivity, 1.21 comes from the vibration at 43 cm⁻¹ (kinetic energy 51% Hg, 31% Se and 19% In), 1.04 from that at 195 cm⁻¹ (50% Se and 49% In) and 0.99 from that at 143 cm⁻¹ (76% Se and 18% Hg). The polar vibrations' mean frequency, weighted by what each adds and taken over inverse squares, is 76 cm⁻¹.", "The lowest optical vibration's kinetic energy is 51% Hg, 31% Se and 19% In, and the highest one's 62% Se and 38% In."]}, "run_times": {"this_property": ["r²SCAN+rVV10 finite-difference Γ-point phonons with their ground state (7 atoms, 128 k-points): 50 s on 16 vCPUs (AMD EPYC).", "r²SCAN DFPT permittivity and Born charges with their ground state (7 atoms, 128 k-points, 432-point k-mesh for the density and further k-points of its own for the field's response): 1.8 min on 16 vCPUs (AMD EPYC).", "Together these used 42 vCPU-minutes."]}}